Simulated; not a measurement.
{"formula": "HfSiSe", "space_group": "P4/nmm", "property": "Seebeck coefficient against doping and temperature", "of": {"carriers": "holes"}, "method": {"name": "Boltzmann equation at a constant relaxation time, on HSE06's bands with spin–orbit coupling, as our own script fitted them to its levels and r²SCAN's", "program": "The DFT code and BoltzTraP2 26.3.1", "known_error": "In our tests on five undoped semimetals at 300 K, it had the wrong sign in two, and missed the measured coefficients by 8 to 79 μV/K, while it gave another, Fe₂VAl, a false gap of about 1 eV. In later tests with the DFT code on ScAs and WSi₂, whose bands overlap by over 1 eV, it had the right signs, and missed their small coefficients by up to 7 μV/K. Our only test on a doped crystal whose bands overlap by over 0.1 eV in r²SCAN was Cu₃SbSe₄, which is really a semiconductor, and there it missed measured coefficients by up to 370 μV/K. Our checks add no k-points between the lines that a note describes, so a value can occasionally be off by several times what they show, above all where many bands cross near an edge, as in a supercell."}, "notes": ["Each mass is that of one parabolic band with as many holes and the same conductivity or Seebeck coefficient. Those are of the holes alone, and count the undoped crystal's own among them.", "The values without an axis are for grains of all orientations side by side.", "While one sign of carrier conducts, the coefficient depends on how the relaxation time changes with energy, and not on its length. The second set of values has scattering in proportion to the density of states, which in doped crystals missed measurements by more, nearly always falling short, and sometimes had the wrong sign. Among undoped semimetals it had the measured sign in CoSi, NbP, NbAs, TaAs and ScAs, but on r²SCAN's bands not in Fe₂VAl.", "Doping only moves the Fermi level in the static crystal's bands, which is crude at 10²¹ per cm³. Phonon drag and polarons are left out, and whether the crystal can be so doped or so heated isn't calculated."], "caution": "Some of these results are doubtful; see the notes after them.", "structure": {"origin_choice": 2, "cell": {"a": 3.528, "c": 9.292}, "sites": [["Hf", "2c", 0.25, 0.25, 0.2292], ["Si", "2a", 0.75, 0.25, 0], ["Se", "2c", 0.25, 0.25, 0.6479]], "relaxed_in": "r²SCAN", "starting_structure": "a measured one from the Crystallography Open Database"}, "values": {"net_doping_per_cm3": [1e+18, 1e+19, 1e+20, 1e+21], "seebeck_coefficient_microvolt_per_K": {"300 K": [-3, -3, -3, -4], "600 K": [-4, -4, -5, 3], "900 K": [-2, -2, -2, 10]}, "seebeck_coefficient_with_scattering_by_density_of_states_microvolt_per_K": {"300 K": [4, 4, 4, 7], "600 K": [10, 10, 10, 12], "900 K": [15, 15, 15, 14]}, "seebeck_coefficient_by_axis_microvolt_per_K": {"a": {"300 K": [-2, -2, -2, -4], "600 K": [-3, -3, -3, 3], "900 K": [0, 0, 0, 11]}, "c": {"300 K": [-28, -28, -29, 0], "600 K": [-42, -42, -42, 0], "900 K": [-44, -44, -43, -3]}}, "conductivity_over_relaxation_time_1e18_per_ohm_m_s": {"300 K": [270, 270, 260, 240], "600 K": [260, 260, 260, 250], "900 K": [260, 260, 260, 260]}, "conductivity_over_relaxation_time_by_axis_1e18_per_ohm_m_s": {"a": {"300 K": [380, 380, 380, 350], "600 K": [380, 380, 380, 360], "900 K": [380, 380, 380, 380]}, "c": {"300 K": [35, 34, 33, 22], "600 K": [35, 35, 33, 25], "900 K": [36, 36, 35, 29]}}, "undoped_seebeck_coefficient_microvolt_per_K": {"300 K": -3, "600 K": -4, "900 K": -2}, "undoped_seebeck_coefficient_with_scattering_by_density_of_states_microvolt_per_K": {"300 K": 4, "600 K": 10, "900 K": 15}, "undoped_seebeck_coefficient_by_axis_microvolt_per_K": {"a": {"300 K": -2, "600 K": -3, "900 K": 0}, "c": {"300 K": -28, "600 K": -42, "900 K": -44}}, "undoped_conductivity_over_relaxation_time_1e18_per_ohm_m_s": {"300 K": 270, "600 K": 260, "900 K": 260}, "undoped_conductivity_over_relaxation_time_by_axis_1e18_per_ohm_m_s": {"a": {"300 K": 380, "600 K": 380, "900 K": 380}, "c": {"300 K": 35, "600 K": 35, "900 K": 36}}, "undoped_carriers_of_each_sign_per_cm3": {"300 K": 6.1e+20, "600 K": 6.5e+20, "900 K": 7.1e+20}, "fermi_level_below_the_valence_band_top_eV": {"300 K": [0.3, 0.31, 0.32, 0.45], "600 K": [0.31, 0.31, 0.32, 0.45], "900 K": [0.31, 0.31, 0.33, 0.45]}, "conductivity_mass_in_electron_masses": {"300 K": [0.13, 0.13, 0.13, 0.16], "600 K": [0.13, 0.13, 0.14, 0.16], "900 K": [0.14, 0.14, 0.14, 0.17]}, "seebeck_mass_in_electron_masses": {"300 K": [0.54, 0.54, 0.55, 0.61], "600 K": [0.57, 0.57, 0.58, 0.67], "900 K": [0.62, 0.62, 0.62, 0.7]}, "highest_power_factor_over_relaxation_time_1e10_W_per_m_K2_s": {"600 K": null, "900 K": 2.9}, "doping_at_that_power_factor_per_cm3": {"600 K": null, "900 K": 1e+21}, "seebeck_coefficient_at_that_power_factor_microvolt_per_K": {"600 K": null, "900 K": 10}, "overlap_of_these_bands_eV": 0.59}, "ground_state": {"method": "r²SCAN", "program": "dft", "energy_above_hull_meV_per_atom": 0, "magnetic_order": "none"}, "notes_on_the_results": {"notes": ["The bands are r²SCAN's, corrected by a fit to HSE06's own levels at 50 k-points. Near the edges the fit misses a point that is left out of it by about 6 meV, on average.", "The bands have an overlap of 0.59 eV, against an overlap of 0.49 eV in r²SCAN with spin–orbit coupling. A narrow gap or an overlap can change much with the method, and these results with it. HSE06 was made self-consistent on a thin k-mesh, which can widen a narrow gap by about 0.05 eV.", "Within 0.3 eV of their top, the valence bands have maxima at a point near k = (0.19, 0.19, 0) (4 valleys). Here k is in the reciprocal axes of the conventional cell. Valleys with a barrier of under 15 meV between them count as one. Where two bands cross, the interpolation can make the crossing look like a valley.", "The sums count the calculated bands' states within 1.2 eV of the band edges, with BoltzTraP2's limit on the Fermi function's argument (fd._FD_XMAX) set to 60. For the second set, our script finds the mean squared velocity at each energy in bins of 0.005 meV, on up to eight randomly shifted k-meshes.", "BoltzTraP2 interpolated the bands from 1,936 k-points that symmetry leaves distinct, and misses further points near the edges by about 4 meV. The crystal's lattice planes lie up to 9.3 Å apart, so each k-point near a band edge was put on a line of 16 across the zone, at right angles to those planes. As a check, the sums were repeated with lines of half as many, and with a Fourier series that is smoother from one line to the next, and on a coarser mesh of the interpolated bands, each time with other random shifts. That changes the given tables of Seebeck coefficients and conductivities by 3% or less, with a coefficient's size taken as at least 86 μV/K and at most 500. Any that it changes by over 5%, or doesn't give, is null, as is an axis's coefficient wherever its conductivity is. So is any mass or power factor that rests on one, or itself changes by over 10%, or whose best doping isn't settled.", "If the real crystal has a gap, even HSE06 may leave it too narrow or closed, since the structure was relaxed without one, which can move the bonds that set it.", "The undoped crystal's own electrons and holes change the coefficient by 10 μV/K or more up to 10²¹ per cm³ at 300 K, up to 10²¹ at 600 K and up to 10²¹ at 900 K, and the second set's often at heavier doping and lower temperature too. Those values, of which some even have their sign reversed, hang on the overlap, and on giving electrons and holes the same relaxation time.", "The undoped values hang on the overlap, and the coefficient above all on the assumption that electrons and holes have the same relaxation time. At 300, 600 and 900 K the two sets disagree even in its sign, so the bands alone don't settle it.", "The highest power factor is sought among the dopings of 10¹⁷ to 10²¹ per cm³ that give the coefficient the carriers' own sign, and leave the Fermi level within 0.5 eV of the overlap. At 900 K it is still rising at one of those limits. At 300 K there is no such doping. At 900 K its coefficient is under 100 μV/K in size, so the carriers' own conduction of heat would leave a poor thermoelectric.", "The remaining notes are on the crystal's structure and ground state.", "Its volume ends 6% larger and its cell's c ends 12% longer than in the measured structure from which it began, which is beyond the usual error."]}, "run_times": {"this_property": ["r²SCAN+SOC single point with band energies, 17 runs (6 atoms, 432 k-points): from 9 s (bands at 15 k-points) to 58 s (bands at 140 k-points) on 16 vCPUs, summing to 6.2 min.", "Gaussian-process model of a hybrid's correction to the bands, 3 runs: 2 s each on 4 vCPUs (Intel Xeon), summing to 6 s.", "HSE06+SOC single point with band energies, 2 runs (6 atoms, 36 k-points, light settings): 5.3 min (bands at 18 k-points) and 5.6 min (bands at 22 k-points) on 16 vCPUs (AMD EPYC).", "BoltzTraP2, band interpolation and Boltzmann transport, 4 runs (6 atoms, 5 bands): from 52 s to 98 s (both of those: 1,936 irreducible k-points) on 4 vCPUs (AMD EPYC), summing to 5.0 min.", "BoltzTraP2, band interpolation and search for valleys (6 atoms, 5 bands, 676 irreducible k-points): 24 s on 4 vCPUs (AMD EPYC).", "Together these used 4.9 vCPU-hours."]}}